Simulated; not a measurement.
{"formula": "NbSiP", "space_group": "I4/mmm", "property": "electric field gradients and quadrupole couplings", "method": {"name": "r²SCAN", "program": "dft", "known_error": "In our tests on 74 crystals, 83 quadrupole couplings of various elements lay typically 10% from the measured ones, and within 25% four times in five, though small ones can be far off."}, "notes": ["The gradients are for atoms at rest. Vzz is the tensor's principal value of largest size. A coupling is the size of eQVzz/h, for the isotope's tabulated quadrupole moment Q (Stone, IAEA, INDC(NDS)-0833, 2021)."], "caution": "Some of these results are doubtful; see the notes after them.", "structure": {"cell": {"a": 3.429, "c": 16.185}, "sites": [["Nb", "4e", 0, 0, 0.1251], ["Si", "4d", 0, 0.5, 0.25], ["P", "4e", 0, 0, 0.4333]], "relaxed_in": "r²SCAN", "starting_structure": "a calculated one from the Alexandria database"}, "values": {"sites": {"Nb": {"Vzz_1e21_V_per_m2": 1.32, "asymmetry": 0.0, "Vzz_axis": "along c", "isotope": "93Nb", "quadrupole_coupling_size_MHz": 10.2, "highest_NQR_line_MHz": 1.7}, "Si": {"Vzz_1e21_V_per_m2": -3.57, "asymmetry": 0.0}, "P": {"Vzz_1e21_V_per_m2": 5.65, "asymmetry": 0.0}}}, "ground_state": {"method": "r²SCAN", "program": "dft", "energy_above_hull_meV_per_atom": 106, "magnetic_order": "none"}, "notes_on_the_results": {"notes": ["By Löwdin's projections, Nb's d orbitals hold 4.47 electrons, and dxy + dx²−y² − (dxz + dyz)/2 − dz² is −0.14, with z along the axis of Vzz. These counts move charge from anions to cations, so they compare only between sites with like neighbours, and to about 0.03 electron. A positive imbalance makes Vzz more positive, but uneven p orbitals, which aren't counted, often outweigh it.", "At Si and P, a coarser mesh of k-points may change the gradient by up to a quarter, or by 0.04 × 10²¹ V/m² where it is small.", "The remaining notes are on the crystal's structure and ground state.", "Another structure of this formula, one built by analogy with a form of NbSiAs, in space group P4/nmm, lies 90 meV per atom below the crystal."]}, "run_times": {"this_property": ["r²SCAN single point with electric field gradients (6 atoms, 4,608 k-points): 9 s on 16 vCPUs (Intel Xeon).", "r²SCAN single point with electric field gradients (6 atoms, 2,048 k-points): 18 s on 4 vCPUs (Intel Xeon).", "r²SCAN single point (6 atoms, 1,125 k-points): 15 s on 4 vCPUs (Intel Xeon).", "Together these used 4.6 vCPU-minutes."]}}